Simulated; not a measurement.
{"formula": "Sr2Ca5Ag2", "space_group": "Cmce", "property": "Bader charges", "method": {"name": "r²SCAN, with Bader's analysis of the density", "program": "our DFT code", "known_error": "In our tests on over 100 crystals, our DFT code's and VASP's mean charges of an element differed by 0.01 e in the median, and by about 0.3 e at most, in perchlorates, where our DFT code's match a calculation with all the electrons."}, "notes": ["A Bader charge is not an oxidation state: in a salt it's usually smaller, and in an alloy it also counts how the atoms share the space.", "Our own script averages the atoms' charges, and gives any maximum of the density on a bond between two like atoms of a non-metal or metalloid to those atoms."], "caution": "Some of these results are doubtful; see the notes after them.", "values": {"mean_charges_e": null}, "structure": {"cell": {"a": 21.627, "b": 8.034, "c": 8.033}, "sites": [["Sr", "8d", 0.2296, 0, 0], ["Ca", "4a", 0, 0, 0], ["Ca", "16g", 0.1, 0.1719, 0.3281], ["Ag", "8f", 0, 0.1244, 0.6242]], "relaxed_in": "r²SCAN", "starting_structure": "a calculated one from the Alexandria database"}, "ground_state": {"method": "r²SCAN", "program": "our DFT code", "energy_above_hull_meV_per_atom": 32, "magnetic_order": "ferromagnetic", "kind_of_order_is_decided_in_this_method": false}, "notes_on_the_results": {"notes": ["A run for this analysis departs from the ground state's: a moment differs by 0.62 μB. So one of the two isn't converged, or they are in different states. For that reason its figures, which follow, don't count as the crystal's values.", "Bader charges, in e, as each element's mean: Sr +0.56, Ca +0.70 and Ag −2.32.", "The atoms' regions have mean volumes, in Å³, of: Sr 43.1, Ca 31.3 and Ag 53.2.", "The remaining notes are on the crystal's structure and ground state.", "The magnetic order is undecided, since the lowest states are too close to rank with confidence. DFT often gives a metal weak moments that the real one lacks, so this one's may not be real."]}, "run_times": {"this_property": ["Our DFT code, r²SCAN single point with Bader charges, 2 runs (18 atoms, 144 k-points, spin-polarised): 2.9 to 3.0 min each on 16 vCPUs (Intel Xeon)."]}}